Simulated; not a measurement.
{"formula": "C12H22O4", "space_group": "P-1", "property": "spin–orbit splittings at the band edges", "method": {"name": "r²SCAN with spin–orbit coupling", "program": "dft", "known_error": "In our tests on 11 semiconductors with no atom heavier than tellurium, r²SCAN's split-off energies were typically 5% under the measured ones (in Carrier and Wei, arXiv:cond-mat/0403409), while its gaps are usually too narrow, and its spin splittings have had only one test against measurement (Sakano et al., arXiv:1205.3005)."}, "notes": ["The bands, and so the gap, were made self-consistent with spin–orbit coupling, with no atom moved.", "The crystal has an inversion, which with time reversal keeps every level twofold, so no band's spins are split.", "The remaining notes are on the crystal's structure and ground state.", "In a crystal of molecules, the gap in r²SCAN+rVV10 was typically 35 to 45% narrower than by G₀W₀ in our tests."], "values": {"r²SCAN_gap_without_the_coupling_eV": 5.78, "r²SCAN_gap_with_the_coupling_eV": 5.78, "valence_top_at": "Γ", "conduction_bottom_at": "Γ", "valence_spin_splitting_meV": 0, "valence_spin_splitting_coefficient_α_eV_Å": 0, "conduction_spin_splitting_meV": 0, "conduction_spin_splitting_coefficient_α_eV_Å": 0}, "structure": {"cell": {"a": 7.984, "b": 9.381, "c": 9.328, "alpha": 68.2, "beta": 68.79, "gamma": 67.62}, "sites": [["C", "2i", -0.0047, 0.3184, 0.4674], ["C", "2i", 0.0699, 0.8261, 0.723], ["C", "2i", 0.1422, 0.2619, 0.3273], ["C", "2i", 0.1829, 0.5298, 0.128], ["C", "2i", 0.2085, 0.1052, 0.8569], ["C", "2i", 0.2758, 0.3706, 0.2295], ["C", "2i", 0.3111, 0.933, 0.9315], ["C", "2i", 0.3428, 0.2089, 0.7679], ["C", "2i", 0.3954, 0.0349, 0.2769], ["C", "2i", 0.4468, 0.4948, 0.2883], ["C", "2i", 0.4703, 0.8636, 0.8048], ["C", "2i", 0.4929, 0.865, 0.3556], ["H", "2i", -0.0214, 0.0569, 0.3576], ["H", "2i", 0.0632, 0.3288, 0.5437], ["H", "2i", 0.0837, 0.7688, 0.4631], ["H", "2i", 0.0896, 0.8426, 0.8248], ["H", "2i", 0.1014, 0.5657, 0.573], ["H", "2i", 0.0725, 0.6019, 0.2042], ["H", "2i", 0.0984, 0.1565, 0.9498], ["H", "2i", 0.205, 0.7607, 0.6594], ["H", "2i", 0.1226, 0.5114, 0.051], ["H", "2i", 0.1404, 0.1052, 0.7737], ["H", "2i", 0.2153, 0.8584, 0.992], ["H", "2i", 0.2685, 0.3292, 0.7084], ["H", "2i", 0.2878, 0.5933, 0.0543], ["H", "2i", 0.3698, 0.9301, 0.0223], ["H", "2i", 0.3365, 0.0365, 0.1864], ["H", "2i", 0.3935, 0.2234, 0.855], ["H", "2i", 0.3625, 0.6201, 0.2601], ["H", "2i", 0.3923, 0.7947, 0.4126], ["H", "2i", 0.4158, 0.8597, 0.7141], ["H", "2i", 0.4411, 0.5268, 0.818], ["H", "2i", 0.4556, 0.1351, 0.5504], ["H", "2i", 0.508, 0.4732, 0.3844], ["O", "2i", 0.063, 0.2621, 0.2138], ["O", "2i", 0.2452, 0.1042, 0.3947], ["O", "2i", 0.3351, 0.3882, 0.3463], ["O", "2i", 0.4318, 0.2956, 0.1212]], "relaxed_in": "r²SCAN+rVV10", "starting_structure": "a measured one from the Crystallography Open Database"}, "ground_state": {"method": "r²SCAN+rVV10", "program": "dft", "energy_above_hull_meV_per_atom": 148, "magnetic_order": "none"}, "notes_on_the_results": {"notes": ["Without the coupling, neither edge is a threefold level that lies clear of the other bands, so no split-off energy is given.", "The remaining notes are on the crystal's structure and ground state.", "Its volume ends 7% smaller than in the measured structure from which it began. The calculation leaves out thermal and zero-point expansion."]}, "run_times": {"this_property": ["r²SCAN single point, 2 runs (76 atoms): 17 s (3×3×3 k-mesh) and 38 s (80 k-points) on 16 vCPUs (Intel Xeon).", "r²SCAN single point with band energies, 2 runs (76 atoms, 3×3×3 k-mesh): 13 s (bands at 8 k-points) and 34 s (bands at 93 k-points) on 16 vCPUs.", "r²SCAN+SOC single point with band energies (76 atoms, 3×3×3 k-mesh, with a search for the band edges over many further k-points): 36 s on 16 vCPUs (Intel Xeon).", "Together these used 37 vCPU-minutes."]}}